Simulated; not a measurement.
{"formula": "Ni2VGa", "space_group": "Fm-3m", "property": "relaxed structure and ground state", "method": {"name": "rev-vdW-DF2", "program": "VASP 6.6.1", "in_general": "The crystal is relaxed with density functional theory in VASP, a plane-wave PAW code, using rev-vdW-DF2, a nonlocal van der Waals functional, with spin. DFT starts from a learned potential's guess (PET-MAD or PET-OMat) where that lies near the starting structure, and from the starting structure too where the guess goes far. A few collinear magnetic orders are tried wherever a moment survives, and the relaxation keeps the starting symmetry unless such an order lowers it. All this is at 0 K, for perfectly ordered crystals, without zero-point energy, spin–orbit coupling or a Hubbard U. VASP gives the energies, forces and stresses, and our own optimiser moves the atoms and the cell, with the stress corrected for the finite cutoff."}, "structure": {"cell": {"a": 5.768}, "sites": [["Ni", "8c", 0.25, 0.25, 0.25], ["V", "4a", 0, 0, 0], ["Ga", "4b", 0.5, 0.5, 0.5]], "relaxed_in": "rev-vdW-DF2", "starting_structure": "a measured one from the Crystallography Open Database", "before_relaxation": {"space_group": "Fm-3m", "cell": {"a": 5.806}, "sites": [["Ni", "8c", 0.25, 0.25, 0.25], ["V", "4a", 0, 0, 0], ["Ga", "4b", 0.5, 0.5, 0.5]]}}, "values": {"volume_Å3_per_atom": 12.0, "density_g_per_cm3": 8.24, "formation_energy_eV_per_atom": -0.287, "band_gap_eV": 0.0, "magnetic_order": "none"}, "measured": ["Measured at an unlisted temperature: a = 5.806 Å (Dopovidi Akademii Nauk Ukrains'koi RSR, page 1329, 1962; COD 1522462). The relaxed volume is 1.9% smaller."], "notes_on_the_results": {"notes": ["Relaxed Ni₂VGa: space group Fm-3m, 4 atoms in the primitive cell, 12.00 Å³ per atom, 8.24 g/cm³", "Neighbours: Ni has 4 Ga at 2.50 Å, 4 V at 2.50 Å and 6 Ni at 2.88 Å. V has 8 Ni at 2.50 Å and 6 Ga at 2.88 Å. Ga has 8 Ni at 2.50 Å and 6 V at 2.88 Å.", "Formation energy: −0.287 eV per atom, from ferromagnetic fcc Ni (space group Fm-3m), bcc V (space group Im-3m) and α-Ga (space group Cmce).", "Magnetism: no moments. No lower state came from starting with parallel or opposed spins.", "Band gap (rev-vdW-DF2): none, so it is a metal. The density of states at the Fermi level, averaged over about 0.1 eV, is 0.82 per eV per atom."]}, "run_times": {"this_calculation": ["VASP, rev-vdW-DF2 single point, 7 runs (light settings): from 21 s (4 atoms, 8×8×8 k-mesh) to 3.1 min (8 atoms, 256 k-points, spin-polarised) on 16 vCPUs, summing to 8.0 min.", "The learned potential PET-OMat, finite-difference Hessian to precondition DFT's relaxation, 2 runs (4 atoms): 7 to 8 s each on 4 vCPUs (Intel Xeon).", "VASP, rev-vdW-DF2 relaxation, 2 runs (4 atoms): 1.9 min (432 k-points, 3 steps) and 4.2 min (13×13×13 k-mesh, 5 steps) on 16 vCPUs.", "VASP, rev-vdW-DF2 single point with band energies (4 atoms, 1,024 k-points, bands at 96 k-points): 50 s on 16 vCPUs (Intel Xeon).", "Together these used 4.0 vCPU-hours."]}}